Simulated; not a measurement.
{"formula": "Fe2WO6", "space_group": "Pnnm", "property": "band gap", "method": {"name": "HSE06, without phonons or spin–orbit coupling, but for the values that name the coupling", "program": "dft", "known_error": "In our tests on 44 magnetic insulators of 3d metals, HSE06 missed the measured gap, mostly an edge of absorption, by 0.7 eV on average, and was usually too wide."}, "notes": ["Excitations within a partly filled d shell can absorb light far below this gap.", "That is with the moments along c, and is only an estimate, since a magnet's band edges may be other states in the two methods.", "The remaining notes are on the crystal's structure and ground state.", "r²SCAN+U can choose the wrong magnetic order, or give one to a crystal that really has none."], "values": {"band_gap_eV": 3.18, "gap_type": "direct", "valence_top_at": "Γ", "conduction_bottom_at": "Γ", "least_direct_gap_eV": 3.18, "band_gap_with_spin_orbit_eV": 3.16, "sizes_of_the_largest_moments_within_atomic_spheres_μB": {"Fe": 3.97}}, "structure": {"cell": {"a": 4.711, "b": 5.101, "c": 8.497}, "sites": [["Fe", "4e", 0, 0, 0.1923], ["W", "2c", 0, 0.5, 0], ["O", "4g", 0.1972, 0.1796, 0], ["O", "8h", 0.2298, 0.6577, 0.1639]], "relaxed_in": "r²SCAN+U (U = 2.5 eV on Fe and 3 eV on W)", "starting_structure": "a calculated one from the Alexandria database"}, "ground_state": {"method": "r²SCAN+U", "program": "dft", "energy_above_hull_meV_per_atom": 78, "band_gap_eV": 2.33, "band_gap_with_spin_orbit_eV": 2.31, "magnetic_order": "antiferromagnetic"}, "notes_on_the_results": {"notes": ["The gap with spin–orbit coupling is HSE06's, less the 0.02 eV that the coupling takes from the gap in r²SCAN+U on this structure.", "The remaining notes are on the crystal's structure and ground state.", "Another structure of this formula, a measured one (COD 2310464) in space group Pbcn, lies 68 meV per atom below the crystal."]}, "run_times": {"this_property": ["HSE06 single point with band energies (18 atoms, 54 k-points, bands at 9 k-points, spin-polarised): 55 s on 16 vCPUs (AMD EPYC)."]}}